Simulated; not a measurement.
{"material": "amorphous SiO₂/largely crystalline HfO₂ with an oxide layer of 50% La and 50% Zr, at 3.6×10¹⁴ cations/cm²", "family": "thinner and thicker dipole layers between amorphous silica and largely crystalline hafnia", "design": {"dopant": "La", "codopant": "Zr", "share": 50, "cations": 4}, "added_cations_1e14_per_cm2": {"La": 1.81, "Zr": 1.81}, "method": "Learned potentials made this structure. NEP89 quenched the two films, and PET-MAD relaxed them, and then, with every mass set to 25 u, melted the middle of the stack at 5000 K, held it at 3200 K for 4.5 ps, cooled it to 1400 K in 9 ps and then to 100 K, and relaxed it. r²SCAN at 500 eV (PAW, Γ point, dipole correction) then relaxed it for up to 12 steps, towards 0.12 eV/Å. Atoms tagged 0 stayed where the potentials put them, and those tagged 2 moved as one body. The undoped stacks' and crystalline oxides' values were calculated beforehand in the DFT code, with the same PAW files. A threshold shift is the vacuum step of a blank, which is the same stack with a layer of HfO₂, less this stack's. The blank's layer has as many cations as this one. What HSE06 adds to the blank is taken from a blank with eight. No cell was tested for whether bonds still join the silica to the hafnia.", "check_against_measurements": "At this dose the method failed its check. With La, Al and Y, mean shifts from the blank were 0.165 V off, where predicting no shift gives 0.166, though the three came out in the measured order. From the stack with no layer, which wasn't the check's zero, they were 0.05 V off. The measured values were interpolated or scaled from other doses, and the other elements and quantities are unchecked at this one. Measured with La alone, in other stacks: −55 mV for each 10¹⁴/cm² (Suarez-Segovia et al., IEEE Electron Device Letters), and −0.35 V from a cap of unknown dose (Sato et al., VLSI Symposium 2008). No measured shift was compared for Zr.", "limits": "There is no silicon channel, gate metal or fixed charge, and the layer was put at the interface by hand. The potentials have no explicit long-range electrostatics. PET-MAD's energies favour large dipoles more than r²SCAN's do, so it probably exaggerates differences between layers. The slab's free faces can set its gap. The melt's height is fixed by an assumed volume for each oxide, which the added thickness mostly repeats.", "note": "This is one small glass. Its step scatters from glass to glass by 0.6 to 1.2 V, depending on the layer, so only the mean of many is a prediction. A state's shares are as the DFT code divides it among the atoms, and another division would give other shares.", "zero_of_the_shifts": "The blank only adds HfO₂ to HfO₂, which should shift nothing, yet its vacuum step lies 0.21 ± 0.05 V from that of the stack with no layer, for an unknown cause. So the zero of these shifts is unsure by about that much, and those from the blank were mostly more negative than the measured ones.", "threshold_shift_of_all_cells_V": {"mean": -0.257, "standard_error": 0.071, "cells": 127, "mean_from_the_stack_with_no_layer": -0.046}, "r2SCAN": {"vacuum_step_hafnia_less_silica_eV": -0.84, "slab_gap_eV": 3.852, "highest_filled_state_shares": {"O": 0.96, "Si": 0.0, "Hf": 0.04, "Zr": 0.0, "La": 0.0}, "lowest_empty_state_shares": {"O": 0.32, "Si": 0.01, "Hf": 0.12, "Zr": 0.55, "La": 0.0}, "threshold_shift_V": -0.703, "largest_force_left_eV_per_angstrom": 0.109, "dopants": {"La": {"effective_coordination_number": 4.74, "oxygen_bond_angstrom": 2.365, "share_of_its_oxygens_on_Si": 0.9, "share_of_its_oxygens_on_Hf": 0.2}, "Zr": {"effective_coordination_number": 4.38, "oxygen_bond_angstrom": 2.011, "share_of_its_oxygens_on_Si": 0.5, "share_of_its_oxygens_on_Hf": 0.5}}, "Si_O_Si_bridges": 42, "oxygens_on_one_Si": 12, "O_O_bonds": 0}, "structure_from_the_learned_potentials": {"cell_angstrom": [10.5, 10.5, 28.0], "elements": "O Si Si Si O O O Si O O O O O O O Si O O Si Si O O Si O O Si O O Si O Si O Si O Si O O O Si O O O O O Si Si O O O Si O O O O Si O O Si O O O O O Si O Si O Si Si Si O O O O O Hf O Hf O O Hf Hf Hf Hf Hf O O O Hf O O O O Hf O Hf O O O O O O O O O O O O O Hf O Hf Hf O Hf Hf O O O O Hf Hf O O O Hf O O Hf O Hf Hf Hf O O O Hf O O O O Hf O O O O O Zr O O O Zr La La O", "tags": "11101010011010101100010010001110100001111110111101101010100001010011101011112111111121212122222122121222122212212221111121112221112222112212212111111111111", "positions_angstrom": [[9.928, 9.46, 13.29], [6.061, 9.622, 10.266], [3.298, 8.487, 10.557], [6.634, 8.382, 7.47], [8.288, 2.034, 12.215], [3.826, 2.789, 8.785], [6.134, 8.955, 11.759], [9.465, 2.589, 8.238], [0.504, 2.255, 7.774], [6.876, 9.924, 14.11], [2.046, 8.059, 9.53], [0.215, 10.23, 7.732], [3.889, 7.264, 11.341], [9.564, 5.928, 6.051], [6.996, 0.428, 10.476], [0.152, 10.073, 6.096], [1.987, 3.61, 10.655], [0.578, 7.194, 13.044], [8.408, 1.641, 5.801], [4.251, 2.934, 7.246], [5.741, 6.997, 7.472], [0.25, 4.617, 12.733], [5.97, 5.375, 7.393], [7.142, 5.053, 6.329], [4.53, 4.176, 10.794], [5.689, 0.572, 6.063], [8.088, 7.968, 6.927], [10.138, 7.206, 8.361], [1.339, 4.846, 11.431], [8.563, 7.561, 15.273], [6.163, 4.346, 10.351], [8.391, 1.663, 7.436], [3.49, 3.023, 10.322], [6.766, 9.087, 8.912], [2.854, 0.858, 6.109], [1.548, 0.157, 5.437], [4.211, 0.313, 5.393], [1.273, 0.814, 9.966], [0.561, 7.387, 9.699], [1.434, 5.785, 15.165], [6.635, 2.832, 10.33], [7.005, 10.458, 16.764], [3.522, 1.592, 11.067], [4.683, 4.481, 6.946], [5.807, 8.978, 13.341], [2.18, 0.674, 11.307], [6.688, 5.28, 11.501], [9.131, 2.173, 9.774], [3.076, 2.492, 6.184], [1.152, 5.815, 13.62], [10.216, 8.265, 10.794], [6.43, 4.784, 8.829], [8.512, 7.36, 12.621], [9.149, 4.119, 7.842], [7.801, 6.864, 13.996], [2.651, 0.53, 7.719], [4.291, 9.294, 13.789], [9.586, 7.378, 6.828], [9.504, 0.503, 5.403], [8.792, 3.213, 5.402], [6.974, 1.133, 5.212], [2.548, 9.586, 11.588], [6.045, 9.573, 6.558], [7.806, 1.808, 10.705], [5.433, 1.809, 7.1], [8.686, 4.574, 6.348], [2.402, 5.422, 12.587], [6.718, 0.554, 15.259], [9.91, 8.127, 12.374], [1.196, 0.878, 8.353], [4.027, 4.818, 16.902], [10.424, 8.464, 5.93], [8.392, 10.461, 18.827], [4.906, 7.889, 19.187], [1.42, 2.663, 19.066], [8.348, 6.622, 17.478], [10.178, 1.266, 20.972], [3.314, 3.86, 18.655], [4.725, 10.254, 18.344], [8.44, 2.667, 19.067], [4.876, 3.053, 15.997], [10.199, 4.081, 18.605], [10.152, 9.291, 18.685], [6.508, 9.395, 18.575], [6.678, 5.045, 22.361], [1.601, 5.145, 18.423], [4.929, 8.997, 22.725], [4.965, 2.726, 19.153], [4.929, 7.629, 21.255], [7.779, 5.286, 14.177], [3.174, 3.795, 20.775], [6.678, 6.513, 20.966], [10.181, 3.794, 20.778], [10.177, 5.044, 22.364], [3.176, 1.266, 20.97], [8.394, 1.457, 17.39], [4.925, 3.748, 22.726], [1.43, 8.994, 22.727], [8.543, 7.893, 19.078], [10.177, 6.514, 20.97], [6.582, 7.877, 17.287], [1.43, 3.747, 22.738], [1.427, 0.937, 22.787], [8.428, 0.94, 22.786], [1.601, 0.995, 12.766], [8.424, 6.192, 22.784], [6.685, 3.793, 20.778], [4.929, 0.938, 22.779], [10.015, 5.472, 17.063], [4.928, 2.379, 21.254], [6.685, 9.042, 20.772], [1.389, 1.471, 17.219], [1.427, 7.629, 21.252], [1.427, 6.19, 22.785], [8.428, 7.631, 21.253], [1.308, 6.609, 17.098], [6.7, 2.779, 17.054], [6.235, 7.455, 13.894], [10.16, 2.653, 17.072], [8.088, 1.485, 15.196], [10.178, 10.291, 22.358], [3.188, 9.064, 18.675], [1.556, 10.362, 18.422], [8.437, 5.174, 18.958], [3.18, 6.514, 20.97], [6.68, 10.294, 22.357], [10.18, 9.043, 20.771], [10.007, 0.084, 16.82], [6.666, 4.014, 18.715], [1.321, 7.873, 19.074], [1.427, 2.382, 21.261], [8.43, 2.383, 21.259], [3.177, 10.29, 22.357], [8.433, 3.748, 22.736], [10.201, 7.994, 17.094], [6.707, 5.419, 17.136], [3.177, 5.043, 22.362], [6.682, 1.265, 20.967], [3.2, 7.572, 17.205], [4.93, 6.191, 22.788], [8.431, 8.997, 22.728], [5.01, 6.499, 17.613], [3.177, 9.042, 20.77], [4.929, 3.98, 14.352], [2.027, 0.778, 15.457], [4.977, 5.256, 19.153], [4.459, 9.462, 9.883], [2.403, 10.05, 14.023], [0.762, 5.885, 10.36], [1.321, 8.729, 15.11], [5.304, 1.275, 15.148], [9.937, 9.17, 15.315], [4.857, 5.672, 12.842], [8.801, 3.313, 13.849], [3.131, 2.501, 17.066]]}, "structure_after_r2SCAN": {"cell_angstrom": [10.5, 10.5, 28.0], "elements": "O Si Si Si O O O Si O O O O O O O Si O O Si Si O O Si O O Si O O Si O Si O Si O Si O O O Si O O O O O Si Si O O O Si O O O O Si O O Si O O O O O Si O Si O Si Si Si O O O O O Hf O Hf O O Hf Hf Hf Hf Hf O O O Hf O O O O Hf O Hf O O O O O O O O O O O O O Hf O Hf Hf O Hf Hf O O O O Hf Hf O O O Hf O O Hf O Hf Hf Hf O O O Hf O O O O Hf O O O O O Zr O O O Zr La La O", "tags": "11101010011010101100010010001110100001111110111101101010100001010011101011112111111121212122222122121222122212212221111121112221112222112212212111111111111", "positions_angstrom": [[9.77, 9.821, 13.056], [6.064, 9.72, 10.209], [3.338, 8.67, 10.305], [6.634, 8.382, 7.47], [8.217, 2.154, 12.134], [3.826, 2.789, 8.785], [5.984, 9.106, 11.736], [9.465, 2.589, 8.238], [0.504, 2.255, 7.774], [6.921, 10.518, 13.901], [2.022, 8.321, 9.333], [0.215, 10.23, 7.732], [4.02, 7.335, 10.796], [9.564, 5.928, 6.051], [7.194, 0.336, 10.476], [0.152, 10.073, 6.096], [2.144, 3.877, 10.73], [0.589, 7.591, 12.96], [8.408, 1.641, 5.801], [4.251, 2.934, 7.246], [5.741, 6.997, 7.472], [0.474, 4.996, 12.754], [5.97, 5.375, 7.393], [7.142, 5.053, 6.329], [4.693, 4.192, 10.795], [5.689, 0.572, 6.063], [8.088, 7.968, 6.927], [10.138, 7.206, 8.361], [1.555, 5.184, 11.443], [8.638, 8.141, 15.113], [6.284, 4.178, 10.296], [8.391, 1.663, 7.436], [3.551, 3.127, 10.328], [6.766, 9.087, 8.912], [2.854, 0.858, 6.109], [1.548, 0.157, 5.437], [4.211, 0.313, 5.393], [1.301, 0.889, 9.961], [0.592, 7.579, 9.624], [1.647, 6.423, 15.088], [6.631, 2.65, 10.068], [7.113, 11.249, 16.458], [3.541, 1.707, 11.087], [4.683, 4.481, 6.946], [5.872, 9.428, 13.326], [2.242, 0.72, 11.272], [7.032, 4.94, 11.478], [9.203, 2.186, 9.775], [3.076, 2.492, 6.184], [1.317, 6.301, 13.565], [10.219, 8.485, 10.666], [6.43, 4.784, 8.829], [8.511, 7.601, 12.512], [9.149, 4.119, 7.842], [7.826, 7.33, 13.974], [2.651, 0.53, 7.719], [4.385, 9.705, 13.83], [9.586, 7.378, 6.828], [9.504, 0.503, 5.403], [8.792, 3.213, 5.402], [6.974, 1.133, 5.212], [2.66, 9.652, 11.475], [6.045, 9.573, 6.558], [7.86, 1.776, 10.645], [5.433, 1.809, 7.1], [8.686, 4.574, 6.348], [2.576, 5.942, 12.52], [6.786, 1.283, 14.942], [9.89, 8.436, 12.25], [1.196, 0.878, 8.353], [4.226, 5.6, 16.616], [10.424, 8.464, 5.93], [8.453, 11.377, 18.53], [4.948, 8.783, 18.9], [1.474, 3.54, 18.797], [8.401, 7.478, 17.309], [10.232, 2.168, 20.688], [3.377, 4.755, 18.368], [4.792, 11.14, 18.037], [8.486, 3.548, 18.756], [4.877, 3.77, 15.722], [10.257, 4.944, 18.332], [10.184, 10.21, 18.424], [6.574, 10.262, 18.299], [6.732, 5.948, 22.076], [1.698, 6.032, 18.159], [4.983, 9.9, 22.441], [5.016, 3.603, 18.862], [4.983, 8.532, 20.97], [7.646, 5.776, 14.185], [3.227, 4.697, 20.49], [6.732, 7.415, 20.682], [10.235, 4.697, 20.493], [10.231, 5.946, 22.079], [3.23, 2.168, 20.685], [8.447, 2.337, 17.057], [4.979, 4.65, 22.441], [1.484, 9.896, 22.442], [8.543, 8.82, 18.851], [10.231, 7.416, 20.686], [6.64, 8.737, 17.027], [1.484, 4.649, 22.453], [1.481, 1.839, 22.503], [8.482, 1.842, 22.502], [1.647, 1.082, 12.721], [8.478, 7.094, 22.5], [6.739, 4.695, 20.493], [4.983, 1.84, 22.495], [10.089, 6.362, 16.862], [4.982, 3.281, 20.969], [6.739, 9.944, 20.487], [1.426, 2.313, 17.028], [1.481, 8.531, 20.967], [1.48, 7.093, 22.5], [8.482, 8.533, 20.968], [1.338, 7.525, 16.88], [6.73, 3.594, 16.761], [6.286, 7.944, 13.928], [10.224, 3.503, 16.808], [8.121, 2.254, 14.854], [10.232, 11.193, 22.073], [3.26, 9.96, 18.386], [1.567, 11.26, 18.285], [8.499, 6.039, 18.744], [3.233, 7.417, 20.686], [6.734, 11.196, 22.072], [10.234, 9.945, 20.486], [10.089, 0.935, 16.492], [6.706, 4.862, 18.418], [1.38, 8.749, 18.765], [1.481, 3.284, 20.977], [8.484, 3.285, 20.974], [3.231, 11.192, 22.072], [8.487, 4.651, 22.451], [10.139, 8.87, 16.897], [6.786, 6.287, 16.915], [3.231, 5.945, 22.077], [6.735, 2.167, 20.682], [3.269, 8.463, 16.904], [4.983, 7.093, 22.503], [8.485, 9.899, 22.443], [5.07, 7.363, 17.326], [3.231, 9.944, 20.485], [4.778, 4.614, 14.022], [2.323, 1.302, 15.527], [5.0, 6.155, 18.887], [4.489, 9.722, 9.724], [2.577, 10.53, 14.157], [0.906, 6.13, 10.334], [1.222, 9.323, 14.981], [5.369, 1.998, 14.826], [9.843, 9.893, 15.076], [5.122, 6.145, 12.498], [8.631, 3.976, 13.234], [3.13, 3.382, 16.779]]}, "run_times": ["melt and quench of 2 cells with the learned potential PET-MAD, 64 runs (155 atoms): 3,767 to 5,596 s each on 4 vCPUs (AMD EPYC, Intel Xeon).", "r²SCAN relaxation, 128 runs (155 atoms): 109 to 782 s each on 16 vCPUs (AMD EPYC, Intel Xeon).", "HSE06 single point, 3 runs (155 atoms): 532 to 714 s each on 16 vCPUs (AMD EPYC, Intel Xeon)."]}